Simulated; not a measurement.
{"formula": "RbAgZnSe2", "space_group": "Cmme", "property": "Bader charges", "method": {"name": "r²SCAN+rVV10, with Bader's analysis of the density", "program": "our DFT code", "known_error": "In our tests on over 100 crystals, our DFT code's and VASP's mean charges of an element differed by 0.01 e in the median, and by about 0.3 e at most, in perchlorates, where our DFT code's match a calculation with all the electrons."}, "notes": ["A Bader charge is not an oxidation state: in a salt it's usually smaller, and in an alloy it also counts how the atoms share the space.", "Our own script averages the atoms' charges, and gives any maximum of the density on a bond between two like atoms of a non-metal or metalloid to those atoms.", "The remaining notes are on the crystal's structure and ground state.", "r²SCAN+rVV10 puts Cu's and Ag's filled d levels too high, so such a compound's gap is typically 0.6 to 1.1 eV too narrow, and can close."], "structure": {"cell": {"a": 5.973, "b": 13.817, "c": 6.534}, "sites": [["Rb", "4g", 0, 0.25, 0.2438], ["Ag", "4c", 0, 0, 0], ["Zn", "4b", 0.25, 0, 0.5], ["Se", "8m", 0, 0.1093, 0.6998]], "relaxed_in": "r²SCAN+rVV10", "starting_structure": "a calculated one from the Alexandria database"}, "values": {"mean_charges_e": {"Rb": 0.83, "Ag": 0.19, "Zn": 0.79, "Se": -0.9}, "mean_basin_volumes_Å3": {"Rb": 29.2, "Ag": 23.9, "Zn": 13.9, "Se": 33.9}}, "ground_state": {"method": "r²SCAN+rVV10", "program": "our DFT code", "energy_above_hull_meV_per_atom": 28, "magnetic_order": "none"}, "run_times": {"this_property": ["Our DFT code, r²SCAN+rVV10 single point with Bader charges (10 atoms, 160 k-points): 53 s on 4 vCPUs (Intel Xeon)."]}}